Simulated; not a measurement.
{"formula": "RbNaCeBr6", "space_group": "P-31c", "property": "band gap", "method": {"name": "HSE06, without phonons or spin–orbit coupling, but for the values that name the coupling", "program": "dft", "known_error": "In our three tests on gaps that end in an empty f level, HSE06 without spin–orbit coupling lay 0 to 1.1 eV above the measured optical gap."}, "notes": ["The change that spin–orbit coupling makes to the gap is from HSE06 made self-consistent with it.", "Coordinates of k are in the reciprocal axes of the conventional cell.", "The remaining notes are on the crystal's structure and ground state.", "r²SCAN leaves the 4f electron of trivalent Ce at the Fermi level, which can make an insulator a metal. A partly filled 4f shell has several states in r²SCAN, and a calculation can end in one that is up to 0.1 eV per atom above the lowest."], "caution": "The crystal's structure or ground state is in some doubt; see the notes after the results.", "values": {"band_gap_eV": 2.69, "gap_type": "direct", "valence_top_at": "Γ", "conduction_bottom_at": "Γ", "least_direct_gap_eV": 2.69, "band_gap_with_spin_orbit_eV": 2.46, "least_direct_gap_with_spin_orbit_eV": 2.46}, "structure": {"cell": {"a": 7.46, "c": 14.003}, "sites": [["Rb", "2b", 0, 0, 0], ["Na", "2c", "1/3", "2/3", 0.25], ["Ce", "2d", "2/3", "1/3", 0.25], ["Br", "12i", 0.0145, 0.3819, 0.6335]], "relaxed_in": "r²SCAN+rVV10", "starting_structure": "a calculated one from the Alexandria database"}, "ground_state": {"method": "r²SCAN+rVV10", "program": "dft", "energy_above_hull_meV_per_atom": 30, "band_gap_eV": 1.52, "magnetic_order": "none"}, "notes_on_the_results": {"notes": ["The valence bands are as high at a point near k = (0.18, 0.18, 0.49), to within 0.01 eV.", "The remaining notes are on the crystal's structure and ground state.", "Its Ce comes out tetravalent, with no moment, which is doubtful in a compound without N, O, F or Cl: in our tests Ce was trivalent in all 30 such compounds that had a gap and a measured structure, though most of their formulas ask for that. So the real crystal, if it exists, may have moments on Ce, and then a narrower gap or none, whatever the method's usual error."]}, "run_times": {"this_property": ["HSE06 single point with band energies (18 atoms, 18 k-points, bands at 3 k-points): 57 s on 32 vCPUs (Intel Xeon).", "HSE06 single point with band energies (18 atoms, 12 k-points, bands at 3 k-points): 3.0 min on 16 vCPUs (Intel Xeon).", "r²SCAN+SOC single point with band energies (18 atoms, 12 k-points, with a search for the band edges over many further k-points): 11 s on 16 vCPUs (AMD EPYC).", "HSE06+SOC single point with band energies (18 atoms, 12 k-points, bands at 1 k-point): 14 min on 32 vCPUs (Intel Xeon).", "r²SCAN single point, 2 runs (18 atoms): 19 s (18 k-points) and 30 s (75 k-points) on 4 vCPUs (Intel Xeon).", "r²SCAN single point with band energies, 3 runs (18 atoms, 18 k-points): from 5 s (bands at 16 k-points) to 15 s (bands at 28 k-points) on 16 vCPUs, summing to 26 s.", "Together these used 8.7 vCPU-hours."]}}